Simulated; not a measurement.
{"formula": "Y2InSn", "space_group": "P2_1/m", "property": "plasma frequency and Fermi velocity", "method": {"name": "r²SCAN", "program": "The DFT code and BoltzTraP2 26.3.1", "known_error": "In our tests on 28 metals, its plasma frequencies missed the measured ones by 13% in the median and were mostly too high, most of all in the magnets Fe and FeSn, at 1.7 and 2.6 times the measured."}, "notes": ["BoltzTraP2 interpolated the bands from 675 irreducible k-points. The sums over the Fermi surface are at 300 K, without spin–orbit coupling. The plasma frequency is Drude's, unscreened. All electrons are taken to have one mean free path λ, which isn't calculated. Correlations that make electrons heavier are left out."], "structure": {"cell": {"a": 6.138, "b": 4.293, "c": 8.901, "beta": 107.9}, "sites": [["Y", "2e", 0.2005, 0.25, 0.4294], ["Y", "2e", 0.7059, 0.25, 0.9333], ["In", "2e", 0.6164, 0.25, 0.2953], ["Sn", "2e", 0.1219, 0.25, 0.7944]], "relaxed_in": "r²SCAN", "starting_structure": "a calculated one from the Alexandria database"}, "values": {"plasma_frequency_eV": 3.26, "rms_fermi_velocity_1e5_m_per_s": 4.03, "resistivity_times_mean_free_path_1e-16_ohm_m2": 19.7, "lowest_plasma_frequency_eV": 2.08, "highest_plasma_frequency_eV": 4.51, "resistivity_times_mean_free_path_along_best_axis_1e-16_ohm_m2": 10.3, "resistivity_times_mean_free_path_along_worst_axis_1e-16_ohm_m2": 48.9}, "ground_state": {"method": "r²SCAN", "program": "dft", "energy_above_hull_meV_per_atom": 19, "magnetic_order": "none"}, "notes_on_the_results": {"notes": ["The plasma frequency is 4.51 eV along b, 2.68 at 15° from a and 2.08 at 15° from the normal to the ab plane, with a root mean square of 3.26. On their own k-mesh, these sums have 0.70 states per eV and atom at the Fermi level.", "The resistivity times λ is 10.3 × 10⁻¹⁶ Ω m² along b, 29.0 at 13° from a and 48.9 at 13° from the normal to the ab plane, with a harmonic mean of 19.7."]}, "run_times": {"this_property": ["r²SCAN single point with band energies, 5 runs (8 atoms, 240 k-points): from 9 s (bands at 95 k-points) to 17 s (bands at 675 k-points) on 16 vCPUs (AMD EPYC), summing to 62 s.", "BoltzTraP2, band interpolation and Boltzmann transport, 3 runs (8 atoms, 6 bands): from 3 s (95 irreducible k-points) to 5 s (675 irreducible k-points) on 4 vCPUs (AMD EPYC), summing to 12 s.", "Together these used 17 vCPU-minutes."]}}